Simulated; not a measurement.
{"formula": "K3OsH7", "space_group": "Fmm2", "property": "Bader charges", "method": {"name": "r²SCAN, with Bader's analysis of the density", "program": "our DFT code", "known_error": "In our tests on over 100 crystals, our DFT code's and VASP's mean charges of an element differed by 0.01 e in the median, and by about 0.3 e at most, in perchlorates, where our DFT code's match a calculation with all the electrons."}, "notes": ["Sites are numbered by element in the order of the structure's list, and are given only where an element's atoms differ by 0.05 e or more.", "A Bader charge is not an oxidation state: in a salt it's usually smaller, and in an alloy it also counts how the atoms share the space.", "Our own script averages the atoms' charges, and gives any maximum of the density on a bond between two like atoms of a non-metal or metalloid to those atoms.", "The values leave out spin–orbit coupling.", "The remaining notes are on the crystal's structure and ground state.", "The gap in r²SCAN is typically 20 to 30% too narrow, by our tests.", "With spin–orbit coupling a gap in r²SCAN is usually too narrow, so it needn't be nearer the real one than the gap without."], "values": {"mean_charges_e": {"K": 0.81, "Os": 0.47, "H": -0.41}, "charges_of_unlike_sites_e": {"H1": -0.41, "H2": -0.49, "H3": -0.36, "H4": -0.39}, "mean_basin_volumes_Å3": {"K": 21.2, "Os": 19.6, "H": 9.5}}, "structure": {"cell": {"a": 8.327, "b": 8.837, "c": 8.149}, "sites": [["K", "4a", 0, 0, 0], ["K", "8b", 0.25, 0.25, 0.2358], ["Os", "4a", 0, 0, 0.4804], ["H", "4a", 0, 0, 0.6873], ["H", "8c", 0, 0.1955, 0.4808], ["H", "8d", 0.1141, 0, 0.3138], ["H", "8d", 0.193, 0, 0.5388]], "relaxed_in": "r²SCAN", "starting_structure": "a calculated one from the Alexandria database"}, "ground_state": {"method": "r²SCAN", "program": "our DFT code", "energy_above_hull_meV_per_atom": 8, "magnetic_order": "none"}, "notes_on_the_results": {"notes": ["The remaining notes are on the crystal's structure and ground state.", "The crystal lies 8 meV per atom above another structure of this formula, one built by analogy with a form of Na₃OsH₇, in space group P4_2/mnm."]}, "run_times": {"this_property": ["Our DFT code, r²SCAN single point with Bader charges (11 atoms, 245 k-points): 22 s on 4 vCPUs (Intel Xeon)."]}}